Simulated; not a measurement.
{"formula": "PbAcTaO6", "space_group": "P-31c", "property": "spin–orbit splittings at the band edges", "method": {"name": "r²SCAN with spin–orbit coupling", "program": "dft", "known_error": "In our tests on 11 semiconductors with no atom heavier than tellurium, r²SCAN's split-off energies were typically 5% under the measured ones (in Carrier and Wei, arXiv:cond-mat/0403409), while its gaps are usually too narrow, and its spin splittings have had only one test against measurement (Sakano et al., arXiv:1205.3005)."}, "notes": ["The bands, and so the gap, were made self-consistent with spin–orbit coupling, with no atom moved.", "The crystal has an inversion, which with time reversal keeps every level twofold, so no band's spins are split.", "The remaining notes are on the crystal's structure and ground state.", "The gap in r²SCAN is typically 20 to 30% too narrow, by our tests."], "values": {"r²SCAN_gap_without_the_coupling_eV": 2.55, "r²SCAN_gap_with_the_coupling_eV": 2.56, "valence_top_at": "Γ", "conduction_bottom_at": "Γ", "valence_spin_splitting_meV": 0, "valence_spin_splitting_coefficient_α_eV_Å": 0, "conduction_spin_splitting_meV": 0, "conduction_spin_splitting_coefficient_α_eV_Å": 0}, "structure": {"cell": {"a": 5.525, "c": 10.609}, "sites": [["Pb", "2c", "1/3", "2/3", 0.25], ["Ac", "2b", 0, 0, 0], ["Ta", "2d", "2/3", "1/3", 0.25], ["O", "12i", 0.0233, 0.3842, 0.6426]], "relaxed_in": "r²SCAN", "starting_structure": "a calculated one from the Alexandria database"}, "ground_state": {"method": "r²SCAN", "program": "dft", "energy_above_hull_meV_per_atom": 71, "magnetic_order": "none"}, "notes_on_the_results": {"notes": ["Without the coupling, neither edge is a threefold level that lies clear of the other bands, so no split-off energy is given."]}, "run_times": {"this_property": ["r²SCAN+SOC single point with band energies (18 atoms, 48 k-points, with a search for the band edges over many further k-points): 3.8 min on 16 vCPUs (Intel Xeon)."]}}